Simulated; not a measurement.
{"formula": "Nd2CuO4", "space_group": "Cmce", "property": "altermagnetism and spin splitting", "method": {"name": "r²SCAN+U (U = 3 eV on Cu)", "program": "our DFT code", "known_error": "Its classing of a given order agreed with a second analysis for all 137 antiferromagnets in our tests, and r²SCAN overstated the largest splitting by 40% in the one metal that we set against photoemission (Yang et al., arXiv:2405.12575)."}, "notes": ["These values belong to the calculated collinear order, which may well not be the real one, and another order would have others.", "In the calculated order, spins are opposed in all of the Cu–Cu pairs at 3.80 Å and in none at 5.24 Å. The real crystal's pattern can be another.", "The class leaves out the moments of the 4f electrons that are held in the core, and so holds only while those have no order of their own.", "The remaining notes are on the crystal's structure and ground state.", "A real form can lie above another if it is made at high pressure or temperature. DFT can also misrank two forms, as r²SCAN puts rutile above anatase, and hcp Co above bcc.", "Nd is calculated as trivalent, with its 4f electrons held in the core, so their moment and levels are left out. Its PAW file is pslibrary's, regenerated with an added f projector that was set by agreement with VASP.", "In our tests on ten oxides and oxychlorides of divalent Cu, the gap in r²SCAN with a U missed measured ones by 0.4 eV on average, and was from 1.0 too narrow to 0.4 too wide.", "r²SCAN+U can choose the wrong magnetic order, or give one to a crystal that really has none."], "caution": "Some of these results are doubtful; see the notes after them.", "structure": {"cell": {"a": 5.244, "b": 12.771, "c": 5.489}, "sites": [["Nd", "8f", 0, 0.1385, 0.4847], ["Cu", "4a", 0, 0, 0], ["O", "8e", 0.25, 0.4849, 0.25], ["O", "8f", 0, 0.1853, 0.0653]], "relaxed_in": "r²SCAN+U (U = 3 eV on Cu)", "starting_structure": "a calculated one from the Materials Project"}, "values": {"is_altermagnet_without_4f_moments": true, "largest_spin_moment_within_a_sphere_without_4f_moments_μB": 0.61, "wave_type": "d", "mean_splitting_in_the_top_1_eV_of_filled_states_eV": 0.014, "mean_splitting_in_the_bottom_1_eV_of_empty_states_eV": 0.006, "largest_splitting_in_those_filled_states_eV": 0.099, "is_clearly_below_other_sorts_of_order": false, "best_other_order_less_best_altermagnet_meV_per_magnetic_atom": 0.0}, "ground_state": {"method": "r²SCAN+U", "program": "our DFT code", "energy_above_hull_meV_per_atom": 43, "magnetic_order_without_4f_moments": "antiferromagnetic"}, "notes_on_the_results": {"notes": ["It is an altermagnet, of d-wave type. No translation or inversion takes one spin's atoms to the other's, but a twofold rotation does. So the two spins' bands are split, with a sign that changes across two surfaces through Γ. Of the orders that were searched, the best that isn't an altermagnet lies within 0.5 meV per Cu of it, which is too close to rank. That compares the best order of each sort on the structure and k-points of the search's rougher runs, and so leaves out what each gains by relaxing. The two oppose about the same shares of the near pairs of spins, so a list of orders by those shares may show them as one. An order that alternates from cell to cell is no altermagnet. For each of the 5 distinct ways to double the cell, the one that is most like this order was also run, with no atom moved from this order's own relaxed structure. The lowest of those, which alternates across the (010) planes, lies within 0.5 meV per Cu of it, which is too close to rank. The energy that is given for the best other order counts the lowest of the doubled cells too.", "The splittings leave out spin–orbit coupling, and are between each band and the same band of the other spin at its k-point. A mean splitting is over a mesh of 1,009 k-points that is skewed to keep off the planes where symmetry allows no splitting. The largest splitting found in the top 1 eV of the filled states is 0.099 eV, between −1.04 and −0.94 eV from the valence top, at a point near k = (0.01, 0.45, 0.32). Bands are paired in order of energy, which understates a splitting where they cross. Here k is in the reciprocal axes of the conventional cell.", "The remaining notes are on the crystal's structure and ground state.", "The crystal lies 43 meV per atom above another structure of this formula, a measured one (COD 2101454) in space group I4/mmm."]}, "run_times": {"this_property": ["Our DFT code, r²SCAN+U single point with band energies (14 atoms, 200 k-points, bands at 504 k-points, spin-polarised): 28 s on 16 vCPUs (AMD EPYC).", "Our DFT code, r²SCAN+U single point, 6 runs (spin-polarised): from 13 s (14 atoms, 192 k-points) to 51 s (28 atoms, 96 k-points) on 16 vCPUs (AMD EPYC), summing to 3.2 min.", "Together these used 59 vCPU-minutes."]}}